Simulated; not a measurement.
{"formula": "Cu3Au", "space_group": "Pm-3m", "property": "the elastic constants, and the bulk, shear and Young's moduli", "method": {"name": "small strains, starting from the crystal as relaxed in RPBE", "program": "our DFT code", "run_in": "RPBE", "as_run": ["Our DFT code strained the relaxed crystal, in RPBE."], "in_general": "The cell is strained slightly along each independent direction, its atoms are relaxed, and the elastic constants are read from the stresses, in the ground state's own method and magnetic order. The moduli are Hill's means for a dense polycrystal at 0 K. They say how a perfect crystal gives at first, and nothing of when it yields or breaks. Our DFT code, VASP or ABINIT gives the forces and stresses, and our own scripts fit the constants to them. Outside our DFT code they also relax the atoms, and they correct VASP's stress for its cutoff.", "caveats": ["It also exists as a random alloy. This is the ordered form, which has the same cubic axes."]}, "notes": ["Our DFT code strained the relaxed crystal, in RPBE."], "structure": {"cell": {"a": 3.822}, "sites": [["Cu", "3c", 0, 0.5, 0.5], ["Au", "1a", 0, 0, 0]], "relaxed_in": "RPBE", "starting_structure": "a measured one from the Crystallography Open Database"}, "values": {"bulk_modulus_in_GPa": 125, "shear_modulus_in_GPa": 41, "Young's_modulus_in_GPa": 111}, "notes_on_the_results": {"notes": ["Elastic constants in GPa (atoms relaxed under strains of about 2%): C₁₁ = 156, C₁₂ = 109, C₄₄ = 59.1.", "A polycrystal, by Hill's mean: bulk modulus 125 GPa, shear modulus 40.9 GPa, Young's modulus 111 GPa, Poisson's ratio 0.35."]}, "run_times": {"this_calculation": ["Our DFT code, RPBE relaxation in a fixed cell for the elastic constants, 2 runs (4 atoms, 19×19×19 k-mesh, 1 step): 13 to 15 s each on 16 vCPUs (Intel Xeon)."]}}